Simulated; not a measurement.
{"formula": "Mg2MnTi3S8", "space_group": "R-3m", "property": "surface energy and work function", "of": {"face": "(1 0 -1 1)", "terminations": ["half a plane of S, with Mg at 0.79 Å beneath it as cut", "half a plane of S, with S at 0.14 Å beneath it as cut"]}, "method": {"name": "r²SCAN on a slab", "program": "dft"}, "notes": ["The cut leaves half of one plane on each side, and a face that ends in a whole plane can have very different values.", "The cut breaks 7.5 Ti–S (2.47 to 2.51 Å), 5.3 Mg–S (2.41 to 2.45 Å) and 2.1 Mn–S (2.54 Å) bonds per nm², for the two new faces together.", "The slab's two sides differ, so its energy and stress are their means, and any pair of numbers is in the order of the terminations.", "The slab is bare and stoichiometric. A learned potential (PET-OMat) chose its cut and starting positions, from which r²SCAN relaxed it, with its middle held.", "The remaining notes are on the crystal's structure and ground state.", "Without a U, r²SCAN can turn an insulating sulfide or selenide with moments into a metal, as r²SCAN did GaV₄S₈ in our tests, though most such metals had no gap in HSE06 either.", "r²SCAN can give a metal moments that are too large, or that the real one lacks, and can choose the wrong order."], "caution": "Some of these results are doubtful; see the notes after them.", "values": {"mean_surface_energy_J_per_m2": null, "work_function_eV": null}, "structure": {"cell": {"a": 7.261, "c": 18.287}, "sites": [["Mg", "6c", 0, 0, 0.3757], ["Mn", "3a", 0, 0, 0], ["Ti", "9d", 0.5, 0, 0.5], ["S", "6c", 0, 0, 0.2418], ["S", "18h", 0.1546, 0.8454, 0.0894]], "relaxed_in": "r²SCAN", "starting_structure": "a calculated one from the Alexandria database", "slab": {"atoms": 56, "thickness_A": 11.9, "surface_cell": {"a": 7.4, "b": 12.66, "gamma": 91.2}}}, "ground_state": {"method": "r²SCAN", "program": "dft", "energy_above_hull_meV_per_atom": 67, "magnetic_order": "ferromagnetic", "kind_of_order_is_decided_in_this_method": false}, "notes_on_the_results": {"notes": ["Those differ slightly, which adds to the error of any difference between the runs, and can by itself fail a check.", "The slab, or the cell that it's set against, may not have kept the crystal's state of spins and orbitals. So its figures are unreliable, and none is given as a value.", "The remaining notes are on the crystal's structure and ground state.", "The magnetic order is undecided, since the lowest states are too close to rank with confidence."], "on_the_method": {"known_error": "None applies, since it gives no value."}}, "run_times": {"this_property": ["The learned potential PET-OMat, first guess at the structure, which DFT may not use (14 atoms): 9 s on 4 vCPUs (AMD EPYC).", "The learned potential PET-OMat, screening and relaxations of candidate slabs, 3 runs (at most 96 atoms): from 1.8 min (1 face) to 8.9 min (13 faces) on 16 vCPUs, summing to 15 min.", "r²SCAN relaxation in a fixed cell, 3 runs (spin-polarised, cell with vacuum): from 60 s (28 atoms, 25 k-points, 6 steps) to 7.8 min (56 atoms, 15 k-points, 11 steps) on 16 vCPUs, summing to 12 min.", "r²SCAN single point, 8 runs (spin-polarised): from 76 s (28 atoms, 416 k-points) to 8.9 min (56 atoms, 32 k-points, cell with vacuum) on 16 vCPUs, summing to 25 min.", "r²SCAN relaxation in a fixed cell (56 atoms, 15 k-points, spin-polarised, cell with vacuum, 12 steps): 86 min on 16 vCPUs (Intel Xeon).", "r²SCAN single point with band energies (56 atoms, 40 k-points, bands at 17 k-points, spin-polarised, cell with vacuum): 15 min on 16 vCPUs (Intel Xeon).", "Together these used 41 vCPU-hours.", "These runs were for 4 cuts of its faces together."]}}